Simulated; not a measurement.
{"formula": "CsNaTiO3", "space_group": "Cmcm", "property": "point defect", "of": {"defect": "Na on Cs's site"}, "method": {"name": "r²SCAN supercell at one k-point, searched from several starting structures in PBEsol, corrected for its size, and set against HSE06's band edges", "program": "VASP 6.6.1, with our DFT code for the band edges and the permittivity, and pydefect 0.10.1 for the correction"}, "notes": ["Charges from +2 to −2 were calculated, in a supercell of 72 atoms whose images lie 11.2 Å apart. There, at one mean-value k-point, away from Γ, VASP relaxed 19 defect structures with PBEsol, and then, with r²SCAN, the best at each charge that the defect held. A relaxation stops, often at its first step in the second functional, once it is predicted to gain under 4 meV more in the first or 8 meV in the second, and that gain is counted. One that runs out of steps may have up to 50 meV left. The size correction (after Kumagai and Oba) uses a static permittivity of 7.4 to 16.1 by axis.", "O₂ is taken as no richer than at 1000 K and 1 bar, and all else is at 0 K.", "An electron that might trap itself beside it wasn't sought. Only the nearest neighbours are listed, so longer bonds may be left out. In such a compound of Ti, HSE06's gap may be too wide as well as too narrow, and the levels' depths err with it. The edges' error also passes into the formation energies of charged states, and of those with a shallow or localised carrier.", "The remaining notes are on the crystal's structure and ground state.", "In a wide-gap oxide of Ti, V, Nb, Ta, Mo or W, the gap in r²SCAN is typically 0 to 15% below the measured edge of absorption, by our tests."], "caution": "Some of these results are doubtful; see the notes after them.", "values": {"host_band_gap_eV": 5.16, "stable_charges": [0], "transition_levels": [], "formation_energy_with_fermi_level_at_valence_band_top_eV": {"0": 0.49}, "formation_energy_with_fermi_level_in_mid_gap_eV": 0.49, "growth_for_these_energies": {"favours_the_defect": "most", "chemical_potentials_from_elements_at_0_K_eV": {"Na": -1.87, "Cs": -1.76}, "in_equilibrium_with": ["solid Na₂TiO₃ from Alexandria"]}, "opposite_growth": {"chemical_potentials_from_elements_at_0_K_eV": {"Na": -1.85, "Cs": -1.69}, "in_equilibrium_with": ["solid Cs₂TiO₃ (structure by analogy)"], "adds_to_formation_energy_eV": 0.04}}, "structure": {"cell": {"a": 6.007, "b": 11.207, "c": 5.627}, "sites": [["Cs", "4c", 0, 0.2317, 0.25], ["Na", "4c", 0, 0.9265, 0.25], ["Ti", "4c", 0, 0.5484, 0.25], ["O", "4c", 0, 0.7045, 0.25], ["O", "8e", 0.2885, 0, 0]], "relaxed_in": "r²SCAN", "starting_structure": "a calculated one from the Materials Project"}, "ground_state": {"method": "r²SCAN", "program": "our DFT code", "energy_above_hull_meV_per_atom": 0, "magnetic_order": "none"}, "notes_on_the_results": {"notes": ["Aligned by the mean electrostatic potential, HSE06's valence-band top lies 0.71 eV below r²SCAN's, and its conduction-band bottom 0.53 eV above r²SCAN's, whose gap is 3.92 eV with the supercell's settings. Unless it is said below, a deep level stays put while those edges move, so its depth changes by that edge's shift.", "At a charge of 0, it has 5 O at 2.36 to 3.60 Å and 2 Na at 3.45 Å, where Cs had 8 O at 2.90 to 3.42 Å and 3 Na at 3.33 to 3.42 Å (of which 1 Na is now 3.81 Å away and 3 O are now 3.32 to 3.94 Å away), and lies 0.5 Å off the site. At a charge of +1 the defect has the localised hole. 68% of its orbital is on one O, with 18% in all on two more O nearby. The first O's 2 bonds to Ti, of 1.95 to 1.98 Å, lengthen by 0.12 Å, its 2 bonds to Na, of 2.34 Å, lengthen by between 0.01 and 0.04 Å, and its 3 bonds to Cs, of 3.35 to 3.64 Å, lengthen by between 0.01 and 0.08 Å. Farther out, one Na at 3.59 Å moves most, by 0.55 Å.", "At a charge of +2 it or the atoms near it can rearrange, but the best such structure that was found misses being stable by 0.28 eV where it comes nearest: it has 6 O at 2.33 to 3.51 Å and 2 Na at 3.19 to 3.62 Å, where Cs had 8 O at 2.90 to 3.42 Å and 3 Na at 3.33 to 3.42 Å (of which 1 Na is now 3.66 Å away and 3 O are now 3.41 to 3.95 Å away), and lies 0.6 Å off the site, and 2 O atoms have moved 0.9 to 1.1 Å towards the defect's site, and two O have formed a bond of 1.52 Å.", "The following capture's numbers are only for information, and aren't settled, since the energy of one of its two charges isn't. At a charge of +1 the defect can capture an electron from the conduction-band bottom, which frees 4.59 eV. The atoms then move, by 3.7 amu^½ Å in mass-weighted distance, and give 0.93 eV to phonons, so the emission peaks at 3.66 eV. Of that relaxation, 0.34 eV is the correction for the cell's size, mostly for the ions' polarisation beyond it. The motion and its forces are only those within the cell. By the forces that set off that motion, the phonons' mean energy is 59 meV, and so the Huang–Rhys factor is 16. That makes the band 0.55 eV wide at half its height in the cold, and 0.61 eV at 300 K. The two states' parabolas cross 3.6 eV up, which is the classical barrier to capture without light. Any error in HSE06's gap passes into these energies.", "A hole traps itself beside it by 0.57 eV, and in the perfect crystal by 0.64 eV, so the defect hardly binds it, and the energy and levels at a charge of +1 aren't counted.", "These numbers aren't settled, and are only for information. With the Fermi level at the valence-band top, the formation energy came out at 0.21 eV at a charge of +2 and −0.08 eV at +1. A localised carrier's energy is from an orbital of the distorted cell without it, and moves with its band edge from r²SCAN to HSE06. Counted from the valence-band top, the runs put the level (+1/0) at 0.57 eV."], "on_the_method": {"known_error": "This sort of defect wasn't checked systematically, but donors' levels deeper than 0.1 eV were 0.4 eV from measured ones on average, and anion vacancies' 0.6 eV; formation energies were 0.5 eV off for Schottky and Frenkel pairs, nearly all in halides, and a like calculation of neutral oxygen vacancies was 0.8 eV off."}}, "run_times": {"this_property": ["Our DFT code, r²SCAN single point (12 atoms, 48 k-points): 11 s on 4 vCPUs (Intel Xeon).", "Our DFT code, HSE06 single point with band energies, 2 runs (12 atoms, 36 k-points, bands at 1 k-point): 20 s each on 16 vCPUs (AMD EPYC).", "Our DFT code, r²SCAN single point with band energies (12 atoms, 90 k-points, bands at 4 k-points): 15 s on 4 vCPUs (Intel Xeon).", "Our DFT code, r²SCAN DFPT Γ-point phonons, permittivity and Born charges with their ground state (12 atoms, 48 k-points, further k-points of its own for the field's response): 19 s on 16 vCPUs (AMD EPYC).", "pydefect, finite-size charge corrections, 27 runs: 2 to 5 s each on 4 vCPUs, summing to 80 s.", "Its runs, timed or not, include those on the perfect crystal, and any on an element, but not those behind its hull of competing phases."]}}